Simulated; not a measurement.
{"formula": "MgCdO2", "space_group": "R-3m", "property": "vacancy", "of": {"defect": "Mg vacancy", "ends_as": "Cd on Mg's site beside a vacancy of Cd", "charge": 0}, "method": {"name": "r²SCAN supercell, relaxed in a fixed cell", "program": "dft", "known_error": "In 25 pure metals the vacancy's energy was 0.3 eV from the measured one on average and up to 1.1 eV off, and five vacancies other than O's in compounds with a gap were 0.2 to 1.1 eV too low; no alloy or metallic compound was checked, and of magnetic compounds only two oxides, whose O vacancies were 0.3 and 0.9 eV too high."}, "notes": ["Those differ slightly, which adds to the error of any difference between the runs, and can by itself fail a check.", "It is in a supercell of 100 atoms that repeats every 10.5 Å.", "In the compound the chemical potential of Mg is at most its element's, and wherever it is lower, the vacancy costs less by as much.", "Only the neutral defect was calculated, though in a crystal with a gap a charged one may cost less.", "The remaining notes are on the crystal's structure and ground state.", "The gap of an oxide of Zn, Cd, In or tetravalent Sn in r²SCAN is often half the real one."], "caution": "Some of these results are doubtful; see the notes after them.", "structure": {"cell": {"a": 3.139, "c": 15.717}, "sites": [["Mg", "3a", 0, 0, 0], ["Cd", "3b", 0, 0, 0.5], ["O", "6c", 0, 0, 0.2604]], "relaxed_in": "r²SCAN", "starting_structure": "a calculated one from the Open Quantum Materials Database"}, "values": {"formation_energy_with_its_atom_put_in_its_element_eV": 7.85, "the_same_with_no_atom_moved_eV": 9.53, "element_as": "hcp Mg (space group P6_3/mmc)", "change_of_net_moment_muB": 2.0}, "ground_state": {"method": "r²SCAN", "program": "dft", "energy_above_hull_meV_per_atom": 59, "magnetic_order": "none"}, "notes_on_the_results": {"notes": ["Relaxing moves the nearest atoms: 6 O by 0.09 Å outwards on average. One Cd atom moves into the empty site and leaves its own, so the defect is an antisite beside a vacancy of Cd. The distances that shorten by 0.4 Å or more, to under 3.6 Å, are 1 Cd–O from 3.77 to 2.24 Å, 1 Cd–O from 3.91 to 2.25 Å, 2 Cd–O from 4.90 to 2.26 Å, 2 Cd–Mg from 4.47 to 3.19 Å, 2 Cd–Cd from 5.54 to 3.25 Å, 2 Cd–Mg from 5.46 to 3.22 Å and 1 more, which may include new bonds.", "The crystal's gap in r²SCAN is 2.06 eV, and the vacancy leaves 2.0 empty states about 0.2 eV above the valence band.", "Many real oxides, nitrides and halides trap a hole on one or two anions beside a cation's vacancy, and a functional without exact exchange tends to spread it. So such a vacancy's empty levels may lie much deeper in the gap, and nothing here shows that it is a shallow acceptor.", "A learned potential (PET-OMat) gave DFT its first guess, and found no other low minimum by pushing the atoms around this vacancy. Two further starting structures for DFT had a new bond between two of the vacancy's anions. Those gave no clearly lower form. The potential also relaxed nearby atoms of other elements into the empty site. Only its lowest result was a further starting structure for DFT, with one Cd moved in from 3.2 Å away. That led to the lowest form. No run began with a new bond between the anions around the site that the Cd left, which might lower the form with the moved Cd. A form with the site still empty could persist behind a barrier, which wasn't calculated. Such a search can miss a still lower form. Also relaxed: the same site from its first guess, 0.60 eV higher (its largest move is O's 0.21 Å); the same site from a starting structure with bonded anions, 1.61 eV higher (its largest move is O's 0.69 Å and its shortest new contact is O–O at 1.55 Å); the same site from a starting structure with bonded anions, 2.24 eV higher (its largest move is O's 0.79 Å, its shortest new contact is O–O at 1.56 Å and its highest filled level lies about 0.4 eV above the valence band). Part of that comparison is only on the relaxation's coarser k-points."]}, "run_times": {"this_property": ["The learned potential PET-OMat, relaxations of a supercell with a vacancy (99 atoms, 1 defect position): 31 s on 16 vCPUs (Intel Xeon).", "r²SCAN relaxation in a fixed cell, 4 runs (99 atoms, 2×2×2 k-mesh): from 25 s (4 steps) to 76 s (8 steps) on 16 vCPUs (Intel Xeon), summing to 3.6 min.", "r²SCAN single point, 10 runs (99 atoms, spin-polarised): from 30 s to 99 s (both of those: 2×2×2 k-mesh) on 16 vCPUs (Intel Xeon), summing to 10 min.", "r²SCAN single point, 2 runs (4 atoms): 2 s (200 k-points) and 5 s (675 k-points) on 4 vCPUs (Intel Xeon).", "r²SCAN relaxation in a fixed cell, 2 runs (2×2×2 k-mesh, 5 steps): 5.4 min (99 atoms) and 9.9 min (100 atoms) on 4 vCPUs (Intel Xeon).", "r²SCAN relaxation in a fixed cell (99 atoms, 2×2×2 k-mesh, spin-polarised, 5 steps): 79 s on 16 vCPUs (Intel Xeon).", "r²SCAN single point, 5 runs (99 atoms, 2×2×2 k-mesh, spin-polarised): 2.5 to 8.2 min each on 4 vCPUs (Intel Xeon), summing to 22 min.", "r²SCAN single point (99 atoms, 3×3×3 k-mesh, spin-polarised): 2.3 min on 16 vCPUs (Intel Xeon).", "r²SCAN single point, 2 runs (99 atoms, 2×2×2 k-mesh, spin-polarised): 6.1 to 6.7 min each on 16 vCPUs (Intel Xeon).", "Together these used 11 vCPU-hours.", "Its runs, timed or not, include those on the perfect crystal, but not any shared ones behind its element's energy.", "Besides those, the learned potential PET-OMat, relaxations with an atom of another element moved into the empty site: 26 min on 16 vCPUs (AMD EPYC), for 64 vacancies at once."]}}